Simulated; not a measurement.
{"series": "A metal's adatom takes a ligand from the terrace and desorbs (the metal and its face: Ru on Ru(10-10); the element that it takes: Cl; its other ligands, which are O atoms: 0; the atoms of that element on the cell's terrace: 1)", "what_changes": "the atoms of that element that it already has", "about": "These values are gathered from the members' own records, and the series may have further members that aren't given here. A pair of members is compared in the methods that have both. The methods disagree on it if two put it in opposite orders, each by more than any stated margin, and it's otherwise too close to tell if one is within that margin. Signs are counted likewise. A percentage is null where the mean size is within the margin. Agreement between methods doesn't show that they're right.", "quantities": [{"quantity": "the barrier to the ligand's uptake, from the lowest earlier minimum, in eV", "methods_and_checks": ["Plane-wave PAW DFT on slabs in the DFT code, with no zero-point terms. A learned potential proposed the structures, r²SCAN+rVV10 converged them, and any other method is a single point on those. This sort of step hasn't been checked against measurements. In a related check of 14 measured bonds of H, O, Cl and I atoms to metals, r²SCAN+rVV10 overbound by a mean 12% (28% in the four with a halogen), where RPBE erred by 5%. The methods' agreement is therefore also counted without them. Each member's path starts from just one arrangement. So a difference of several tenths of an eV, or as much as a barrier itself, may only reflect the side from which the ligand comes, or a missed path."], "members": [{"member": "0", "note": "Its own record lists a doubt. The barrier's saddle is that of the approach across the terrace, with the new bond's atoms still 3.5 Å apart.", "r²SCAN+rVV10": 0.44, "rev-vdW-DF2": 0.43, "RPBE": 0.37}, {"member": "1", "note": "Its own record lists a doubt. The barrier's saddle is that of the approach across the terrace, with the new bond's atoms still 3.4 Å apart. Its path ends 0.34 eV above the lowest adsorbed product found.", "RPBE": 0.41}, {"member": "2", "note": "Its own record lists a doubt.", "r²SCAN+rVV10": 0.46, "rev-vdW-DF2": 0.47, "RPBE": 0.44}, {"member": "3", "note": "Its own record lists a doubt.", "r²SCAN+rVV10": 0.54, "rev-vdW-DF2": 0.61, "RPBE": 0.54}]}, {"quantity": "the reaction energy of the ligand's uptake, to the lowest adsorbed product found, in eV", "methods_and_checks": ["Plane-wave PAW DFT on slabs in the DFT code, with no zero-point terms. A learned potential proposed the structures, r²SCAN+rVV10 converged them, and any other method is a single point on those. This sort of step hasn't been checked against measurements. In a related check of 14 measured bonds of H, O, Cl and I atoms to metals, r²SCAN+rVV10 overbound by a mean 12% (28% in the four with a halogen), where RPBE erred by 5%. The methods' agreement is therefore also counted without them."], "members": [{"member": "0", "note": "Its own record lists a doubt.", "r²SCAN+rVV10": -0.08, "rev-vdW-DF2": -0.01, "RPBE": 0.04}, {"member": "1", "note": "Its own record lists a doubt.", "r²SCAN+rVV10": -0.05, "rev-vdW-DF2": -0.02, "RPBE": 0.06}, {"member": "2", "note": "Its own record lists a doubt.", "r²SCAN+rVV10": 0.35}, {"member": "3", "note": "Its own record lists a doubt.", "r²SCAN+rVV10": 0.48}]}, {"quantity": "the desorption energy of the lowest adsorbed product found, in eV", "methods_and_checks": ["Plane-wave PAW DFT on slabs in the DFT code, with no zero-point terms. A learned potential proposed the structures, r²SCAN+rVV10 converged them, and any other method is a single point on those. This sort of step hasn't been checked against measurements. In a related check of 14 measured bonds of H, O, Cl and I atoms to metals, r²SCAN+rVV10 overbound by a mean 12% (28% in the four with a halogen), where RPBE erred by 5%. The methods' agreement is therefore also counted without them."], "members": [{"member": "0", "note": "Its own record lists a doubt.", "r²SCAN+rVV10": 6.3, "rev-vdW-DF2": 6.65, "RPBE": 5.27}, {"member": "1", "note": "Its own record lists a doubt.", "r²SCAN+rVV10": 6.07, "rev-vdW-DF2": 6.38, "RPBE": 4.61}, {"member": "2", "note": "Its own record lists a doubt.", "r²SCAN+rVV10": 6.95, "rev-vdW-DF2": 6.86, "RPBE": 4.93}, {"member": "3", "note": "Its own record lists a doubt.", "r²SCAN+rVV10": 7.94, "rev-vdW-DF2": 7.64, "RPBE": 5.45}], "agreement": {"margin": 0.03, "all methods but RPBE": {"on_each_member's_sign": {"agree": 4, "disagree": 0}, "on_each_pair's_order": {"agree": 6, "disagree": 0}}, "all methods": {"on_each_member's_sign": {"agree": 4, "disagree": 0}, "on_each_pair's_order": {"agree": 5, "disagree": 1}}, "rev-vdW-DF2 against r²SCAN+rVV10": {"on_each_member's_sign": {"agree": 4, "disagree": 0}, "on_each_pair's_order": {"agree": 6, "disagree": 0}, "mean_difference": 0.0675, "mean_absolute_difference_as_percent_of_the_mean_size": 3.9, "mean_absolute_difference_in_changes_between_members_as_percent_of_their_mean_size": 37.5}, "RPBE against r²SCAN+rVV10": {"on_each_member's_sign": {"agree": 4, "disagree": 0}, "on_each_pair's_order": {"agree": 5, "disagree": 1}, "mean_difference": -1.75, "mean_absolute_difference_as_percent_of_the_mean_size": 25.7, "mean_absolute_difference_in_changes_between_members_as_percent_of_their_mean_size": 78.9}}}, {"quantity": "the reaction energy, to the product in the gas, in eV", "methods_and_checks": ["Plane-wave PAW DFT on slabs in the DFT code, with no zero-point terms. A learned potential proposed the structures, r²SCAN+rVV10 converged them, and any other method is a single point on those. This sort of step hasn't been checked against measurements. In a related check of 14 measured bonds of H, O, Cl and I atoms to metals, r²SCAN+rVV10 overbound by a mean 12% (28% in the four with a halogen), where RPBE erred by 5%. The methods' agreement is therefore also counted without them."], "members": [{"member": "0", "note": "Its own record lists a doubt.", "r²SCAN+rVV10": 6.22, "rev-vdW-DF2": 6.63, "RPBE": 5.31}, {"member": "1", "note": "Its own record lists a doubt.", "r²SCAN+rVV10": 6.02, "rev-vdW-DF2": 6.36, "RPBE": 4.67}, {"member": "2", "note": "Its own record lists a doubt.", "r²SCAN+rVV10": 7.3, "rev-vdW-DF2": 7.29, "RPBE": 5.39}, {"member": "3", "note": "Its own record lists a doubt.", "r²SCAN+rVV10": 8.42, "rev-vdW-DF2": 8.19, "RPBE": 6.01}], "agreement": {"margin": 0.03, "all methods but RPBE": {"on_each_member's_sign": {"agree": 4, "disagree": 0}, "on_each_pair's_order": {"agree": 6, "disagree": 0}}, "all methods": {"on_each_member's_sign": {"agree": 4, "disagree": 0}, "on_each_pair's_order": {"agree": 6, "disagree": 0}}, "rev-vdW-DF2 against r²SCAN+rVV10": {"on_each_member's_sign": {"agree": 4, "disagree": 0}, "on_each_pair's_order": {"agree": 6, "disagree": 0}, "mean_difference": 0.128, "mean_absolute_difference_as_percent_of_the_mean_size": 3.5, "mean_absolute_difference_in_changes_between_members_as_percent_of_their_mean_size": 27.4}, "RPBE against r²SCAN+rVV10": {"on_each_member's_sign": {"agree": 4, "disagree": 0}, "on_each_pair's_order": {"agree": 6, "disagree": 0}, "mean_difference": -1.65, "mean_absolute_difference_as_percent_of_the_mean_size": 23.5, "mean_absolute_difference_in_changes_between_members_as_percent_of_their_mean_size": 61.1}}}]}